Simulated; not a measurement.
{"formula": "Ag2Nb3TeS6", "space_group": "Amm2", "property": "electric field gradients and quadrupole couplings", "method": {"name": "r²SCAN", "program": "dft", "known_error": "In our tests on 74 crystals, 83 quadrupole couplings of various elements lay typically 10% from the measured ones, and within 25% four times in five, though small ones can be far off."}, "notes": ["The gradients are for atoms at rest. Vzz is the tensor's principal value of largest size. A coupling is the size of eQVzz/h, for the isotope's tabulated quadrupole moment Q (Stone, IAEA, INDC(NDS)-0833, 2021). A site's number counts its element's sites in the structure's order.", "Spin–orbit coupling is left out, which can move the gradients at and beside Te. In our tests it moved some heavy elements' by next to nothing, and Bi's in Bi₂Se₃ by over half."], "caution": "Some of these results are doubtful; see the notes after them.", "structure": {"cell": {"a": 8.236, "b": 9.975, "c": 5.774}, "sites": [["Ag", "4d", 0, 0.1742, 0], ["Nb", "2b", 0.5, 0, 0.097], ["Nb", "4e", 0.5, 0.1693, 0.6057], ["Te", "2a", 0, 0, 0.4296], ["S", "4c", 0.3177, 0, 0.4343], ["S", "8f", 0.3079, 0.1669, 0.937]], "relaxed_in": "r²SCAN", "starting_structure": "a calculated one from the Materials Project"}, "values": {"sites": {"Ag": {"Vzz_1e21_V_per_m2": -9.21, "asymmetry": 0.74}, "Nb1": {"Vzz_1e21_V_per_m2": -6.14, "asymmetry": 0.01, "Vzz_axis": "along a", "isotope": "93Nb", "quadrupole_coupling_size_MHz": 47.5, "highest_NQR_line_MHz": 7.92}, "Nb2": {"Vzz_1e21_V_per_m2": -5.71, "asymmetry": 0.12, "Vzz_axis": "along a", "isotope": "93Nb", "quadrupole_coupling_size_MHz": 44.2, "highest_NQR_line_MHz": 7.35}, "Te": {"Vzz_1e21_V_per_m2": 85.2, "asymmetry": 0.1}, "S1": {"Vzz_1e21_V_per_m2": 5.74, "asymmetry": 0.02, "isotope": "33S", "quadrupole_coupling_size_MHz": 9.64, "highest_NQR_line_MHz": 4.82}, "S2": {"Vzz_1e21_V_per_m2": 1.32, "asymmetry": 0.04, "isotope": "33S", "quadrupole_coupling_size_MHz": 2.22, "highest_NQR_line_MHz": 1.11}}}, "ground_state": {"method": "r²SCAN", "program": "dft", "energy_above_hull_meV_per_atom": 0, "magnetic_order": "none"}, "notes_on_the_results": {"notes": ["By Löwdin's projections, Nb1's d orbitals hold 4.17 electrons, and dxy + dx²−y² − (dxz + dyz)/2 − dz² is −0.05, with z along the axis of Vzz; Nb2's d orbitals hold 4.17 electrons, and dxy + dx²−y² − (dxz + dyz)/2 − dz² is −0.04, with z along the axis of Vzz. These counts move charge from anions to cations, so they compare only between sites with like neighbours, and to about 0.03 electron. A positive imbalance makes Vzz more positive, but uneven p orbitals, which aren't counted, often outweigh it.", "At Ag, Te, S1 and S2, a coarser mesh of k-points may change the gradient by up to a quarter, or by 0.04 × 10²¹ V/m² where it is small.", "The remaining notes are on the crystal's structure and ground state.", "The ground state's Fermi level lies about 0.4 eV below a gap of about 0.7 eV, with 1 hole between them for every 12 atoms."]}, "run_times": {"this_property": ["r²SCAN single point with electric field gradients (12 atoms, 768 k-points): 23 s on 16 vCPUs (AMD EPYC).", "r²SCAN single point with electric field gradients (12 atoms, 360 k-points): 43 s on 4 vCPUs (AMD EPYC).", "r²SCAN single point (12 atoms, 360 k-points): 52 s on 4 vCPUs (AMD EPYC).", "Together these used 12 vCPU-minutes."]}}